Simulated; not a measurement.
{"material": "amorphous Al₅₄Ba₂₅Si₁₆Sr₅ oxynitride with 12% N", "nominal_atomic_percent": {"Al": 22.99, "Ba": 10.64, "N": 6.89, "O": 50.54, "Si": 6.81, "Sr": 2.13}, "how_its_cells_were_made": "The learned potential PET-MAD-S 1.6 cooled 6 melts of about 100 atoms (starting temperature 3500 to 4300 K) at 77 to 94 K/ps, with its pressure corrected to DFT's, to 45% of their starting temperature, and then to 300 K in a few ps. VASP, in r²SCAN+rVV10 without spin, then relaxed each glass's atoms and volume at 0 K. Springs kept the hot anions from pairing. So fast a quench leaves more disorder than a real glass has, and the composition may really crystallise or unmix.", "cell": "Number 4 of 6. One cell's values scatter about the glass's.", "atoms_in_the_cell": {"Al": 23, "Ba": 11, "N": 7, "O": 51, "Si": 7, "Sr": 2}, "structure": {"method": "A learned potential's quench, last relaxed in r²SCAN+rVV10 by our DFT code.", "cubic_cell_side_angstrom": 11.567, "positions_angstrom": {"Al": [[4.28, 11.33, 8.04], [6.88, 5.66, 5.75], [3.08, 2.82, 4.88], [0.01, 7.86, 3.15], [5.21, 6.14, 8.85], [2.57, 9.44, 1.45], [6.64, 11.49, 6.22], [6.77, 6.43, 0.25], [8.19, 3.55, 1.57], [1.51, 2.77, 0.6], [2.98, 7.81, 3.72], [8.93, 4.05, 5.82], [0.82, 0.2, 5.43], [6.47, 2.63, 4.28], [9.86, 3.74, 8.64], [10.16, 1.85, 11.13], [2.96, 4.82, 10.26], [3.12, 0.25, 0.77], [0.83, 8.2, 6.03], [6.0, 7.73, 3.13], [9.88, 6.49, 5.17], [5.38, 1.38, 10.28], [8.78, 7.77, 2.04]], "Ba": [[2.87, 5.64, 6.74], [4.58, 3.46, 1.52], [2.54, 8.51, 9.77], [11.56, 2.33, 3.26], [5.25, 8.49, 6.36], [7.64, 0.06, 0.98], [4.31, 11.5, 3.97], [8.62, 7.16, 9.05], [9.18, 10.0, 4.44], [1.9, 2.4, 8.41], [10.96, 9.57, 11.27]], "N": [[10.3, 4.67, 4.74], [8.52, 2.51, 0.1], [3.08, 6.25, 2.73], [10.96, 7.95, 4.96], [7.14, 3.88, 5.4], [5.57, 6.8, 1.57], [0.25, 6.01, 2.84]], "O": [[10.81, 5.2, 8.39], [1.93, 10.53, 0.18], [3.8, 10.6, 1.82], [8.6, 6.05, 6.29], [11.46, 2.2, 0.63], [9.2, 6.51, 3.29], [3.21, 8.04, 0.66], [0.79, 7.25, 7.53], [1.68, 5.63, 9.35], [3.42, 3.19, 6.54], [7.2, 0.38, 7.85], [2.36, 1.57, 1.58], [8.33, 7.24, 0.45], [1.13, 10.03, 6.21], [6.64, 0.14, 10.33], [4.55, 1.1, 0.18], [10.32, 8.66, 2.15], [11.25, 7.36, 9.92], [10.62, 2.42, 9.51], [6.0, 5.81, 7.29], [1.63, 8.75, 2.83], [2.38, 7.73, 5.34], [4.52, 8.63, 3.69], [2.4, 3.23, 10.74], [4.41, 1.3, 8.84], [0.5, 0.61, 7.17], [6.29, 6.81, 4.62], [5.39, 10.13, 8.74], [8.39, 4.29, 9.5], [3.67, 5.59, 0.06], [0.07, 10.12, 8.77], [9.41, 3.03, 7.13], [6.33, 6.53, 10.12], [11.02, 0.2, 4.44], [6.21, 2.92, 10.17], [4.08, 7.37, 8.36], [4.86, 11.32, 6.42], [9.71, 4.16, 2.12], [2.6, 10.85, 8.26], [4.64, 2.61, 4.04], [7.06, 2.72, 2.6], [9.76, 0.14, 11.0], [1.73, 4.14, 1.64], [8.14, 9.79, 9.15], [7.19, 4.63, 0.41], [7.29, 9.93, 5.96], [7.47, 8.72, 2.75], [2.1, 1.27, 4.86], [2.06, 4.15, 4.18], [4.2, 4.68, 9.04], [6.8, 0.97, 4.84]], "Si": [[10.3, 5.24, 3.15], [1.07, 10.73, 7.73], [0.29, 6.35, 8.85], [7.61, 3.56, 10.71], [1.76, 5.18, 2.87], [3.91, 6.68, 1.26], [6.89, 10.76, 9.01]], "Sr": [[9.71, 0.34, 8.44], [5.7, 3.19, 7.6]]}}, "density": {"method": "The volume that VASP's r²SCAN+rVV10 gave after the learned potential's quench.", "known_error": "It was 4% from the measured density (root mean square) in 45 oxide glasses and dense films.", "g_per_cm3": 3.67}, "thermal_conductivity": {"method": "Calculated by the harmonic theory of Allen and Feldman, in r²SCAN+rVV10 without spin, by our plane-wave PAW DFT code. That relaxed the cell's atoms again at its volume, to 0.003 eV/Å, and found its force constants by perturbation theory, at 500 eV and Γ. They were interpolated to 4×4×4 wavevectors, with the long-ranged forces of the Born charges. A mode's diffusivity sums its couplings to the others by the heat flux, and we gave that sum's delta function a Gaussian's standard deviation of 1.2 meV, which is four spacings of the lower half of the modes. The modes have Bose–Einstein statistics, and the structure is frozen at every temperature. Anharmonicity, the long free paths of sound waves, any electrons' heat and a film's interfaces are left out.", "known_error": "It usually reads low, and it failed its check on films. For about 55 bulk oxide glasses at room temperature, it gave a median 0.8 of the measured value, and 0.65 to 1.1 for eight in ten. About a quarter of those were measured as diffusivities, which we multiplied by our own heat capacities. For 19 oxide and nitride films the median was 0.8 too, but that range was 0.5 to 1.6, and it predicted the changes between one laboratory's films no better than assuming none. In–Zn and In–Ga–Zn oxides read 0.45 to 0.75, and no oxide of Hf or Zr could be checked. Other temperatures are nearly unchecked, and the cold values can be much lower still, as Si₃N₄'s was at 100 K.", "at_300_k_w_per_m_k": 0.682, "along_x_y_and_z_at_300_k_w_per_m_k": [0.756, 0.602, 0.688], "by_temperature_w_per_m_k": {"100 K": 0.338, "150 K": 0.471, "200 K": 0.566, "250 K": 0.633, "300 K": 0.682, "400 K": 0.745, "500 K": 0.782, "600 K": 0.804}}, "dielectric_response": {"method": "Perturbation theory in r²SCAN+rVV10 by our DFT code, on a shifted 2×2×2 mesh, with the ions' part from the harmonic modes at Γ. One soft mode can dominate that part in a cell.", "known_error": "These weren't themselves checked against measurements. In 356 oxide cells both constants were a median 2% above those of a method in VASP, whose static constant erred by about 25% against measured oxides. That one was 1.6 to 1.8 times too high for five of nine films with much La or Zr, and only 0.4 to 0.6 of the four highest measured constants, those of Nb₂O₅, SrTa₂O₆, LaLuO₃ and a bismuth borate.", "electronic_dielectric_constant": 2.87, "static_dielectric_constant": 8.62, "mean_born_charges_e": {"Al": 2.5, "Ba": 2.61, "N": -2.13, "O": -1.9, "Si": 2.96, "Sr": 2.42}}, "run_times": ["r²SCAN+rVV10 relaxation, perturbation theory with a field and Allen–Feldman sums in our DFT code (101 atoms): 493 s on 16 vCPUs (AMD EPYC)."]}